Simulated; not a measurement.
{"formula": "Au3Cd", "space_group": "I4/mmm", "property": "optical response and colour of a metal", "method": {"name": "r²SCAN", "program": "dft", "known_error": "In our tests on 21 metals, its reflectance near 633 nm missed the measured one by 4 percentage points in the median, but by 19 to 28 in copper, TiN and AuAl₂, and in an earlier test by 38 in VN."}, "notes": ["The spectrum is that of independent particles, without local fields or spin–orbit coupling. The free electrons' damping isn't calculated, but taken as 0.1 eV. The transitions between bands are smeared by 0.1 eV, and their lifetimes, which would smooth peaks and dips, are left out.", "A reflectance is a flat surface's at normal incidence, and the colour is that of its mirror reflection in daylight. They and ε are means over polarisations. The film is free-standing and has that mean ε, and the sunlight is AM1.5G. The sphere is far smaller than the wavelength, and a value for a range is a mean over photon energy.", "r²SCAN puts the filled d bands of Au too high, so any transitions from them begin too low, in a true metal by some tenths of an eV.", "The lowest plasmon is taken as the first energy at which ε₁ rises through zero with an ε₂ under 2, or under 5 if that zero is sharp."], "structure": {"cell": {"a": 4.16, "c": 16.678}, "sites": [["Au", "4c", 0, 0.5, 0], ["Au", "4d", 0, 0.5, 0.25], ["Au", "4e", 0, 0, 0.1226], ["Cd", "4e", 0, 0, 0.373]], "relaxed_in": "r²SCAN", "starting_structure": "a calculated one from the Open Quantum Materials Database"}, "values": {"unscreened_plasma_energy_of_free_electrons_eV": 7.55, "least_unscreened_plasma_energy_over_polarisations_eV": 6.57, "polarisation_of_plasmon_and_onset": "across c", "lowest_plasmon_eV": null, "interband_onset_eV": null, "reflectance_percent": {"450 nm": 54, "550 nm": 69, "633 nm": 84, "650 nm": 87}, "permittivity_at_633_nm": {"ε1": -13, "ε2": 4.8}, "interband_ε2": {"0.5 eV": 153, "0.75 eV": 52, "1 eV": 20, "1.25 eV": 9.4, "1.5 eV": 5.1, "2 eV": 4.4, "3 eV": 7.9, "5 eV": 3.9}, "plasmonic_quality_−ε1/ε2_at_633_nm": 2.8, "colour_CIELAB": {"L*": 87, "a*": 4, "b*": 14, "C*": 14}, "sunlight_absorbed_by_an_opaque_piece_percent": 18, "daylight_through_a_10_nm_film_percent": 45, "width_of_hyperbolic_range_eV": 0.0, "absorption_of_a_small_sphere_in_water_um2_per_um3": {"400 to 700 nm": 27, "700 to 1350 nm": 0.98}, "mean_interband_ε2_from_800_to_2500_nm": 39}, "ground_state": {"method": "r²SCAN", "program": "dft", "energy_above_hull_meV_per_atom": 0, "magnetic_order": "none"}, "notes_on_the_results": {"notes": ["The free electrons' plasma energy is 7.55 eV (8.0 across c and 6.6 along c). The plasmon is given for light polarised across c, where the crystal conducts best. That polarisation's ε₁ first rises through zero at 5.45 eV, but with an ε₂ of 3.9 that is too damped to count as a plasmon. With such a loss a zero counts only if its width is under a fifth of its energy, and this one's width is more than that energy. That polarisation has no plasmon up to 23 eV.", "Up to 8 eV, the mean ε₂ of the transitions between bands has a local peak of 8.0 at 2.9 eV. For light polarised across c, the ε₂ of the transitions between bands is already over 1 at 0.3 eV, the lowest energy that is looked at, so no onset is given.", "The absorption of a small sphere of it in water has no strong, clear peak between 0.5 and 5 eV, but rises to 84 μm² per μm³ by 5 eV. The sphere's plasmon needs ε₁ near −3.5 and a small ε₂.", "From 7.64 eV to 7.72 eV, ε₁ is negative for one polarisation and positive for another. But to count as hyperbolic it has to be larger in size than ε₂ in both, and no such range is 0.05 eV wide. Within that stretch it comes nearest at 7.68 eV, where ε is 0.00 + 3.5i across c and 0.09 + 3.4i along c."]}, "run_times": {"this_property": ["r²SCAN single point with independent-particle optics (8 atoms, 512 k-points, 123 bands, k·p interpolation between the k-points): 89 s on 4 vCPUs (AMD EPYC)."]}}